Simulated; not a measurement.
{"formula": "Ti2Co2Au", "space_group": "P4/mbm", "property": "magnetic ground state among collinear orders", "method": {"name": "r²SCAN", "program": "dft", "known_error": "On metals of V to Ni other than oxides and halides in our tests, it told rightly whether a magnet has a net moment or is an antiferromagnet in 82 of 96, made strong magnets' net moments 14% too large on average, and gave moments to 13 of 22 that have no magnetic order. Its competing phases and elements may have used any of our builds. Put on one zero, their energies agreed within 0.13 meV per atom in nine of ten, but about one magnetic run in fifty ended in another state."}, "notes": ["The moments are spins alone, and a site's is that within a sphere whose radius is about 0.4 of its atom's shortest bond.", "The values with spin–orbit coupling rest on a further run, with no atom moved and the spins started along c. All the others leave it out.", "r²SCAN puts the magnetic metals Cr, Fe and Co too low in energy beside many of their compounds, so one that has been made can seem unstable, most of all where that element is among its competing phases.", "Plain r²SCAN's moments in the antiferromagnetic metals that we tested were about right where the measured ones are large, but 1 to 2 μB too high where those are about 2 μB or less. Plain r²SCAN also gives moments, small or large, to many metals that have no magnetic order."], "caution": "Some of these results are doubtful; see the notes after them.", "structure": {"cell": {"a": 6.86, "c": 2.92}, "sites": [["Ti", "4g", 0.1636, 0.6636, 0], ["Co", "4h", 0.3679, 0.8679, 0.5], ["Au", "2b", 0, 0, 0.5]], "relaxed_in": "r²SCAN", "starting_structure": "a calculated one from the Open Quantum Materials Database"}, "values": {"magnetic_order": "antiferromagnetic", "kind_of_order_is_decided_in_this_method": true, "net_moment_μB_per_formula_unit": 0.0, "site_moments_μB": {"Ti": [0.08, -0.08], "Co": [0.71, -0.71]}, "with_spin_orbit": {"sizes_of_spin_moments_μB": {"Co": 0.71}}, "without_it_on_the_same_k_points": {"sizes_of_spin_moments_μB": {"Co": 0.72}}, "list_of_orders": [{"order": "the ground state's order (spins opposed in none of the Co–Co pairs at 2.56 Å, none at 2.92 Å, all at 3.79 Å and none at 5.36 Å)", "energy_meV_per_magnetic_atom": -10.4}, {"order": "parallel spins (0.3 μB on Ti)", "energy_meV_per_magnetic_atom": 0}, {"order": "spins opposed in all of the Co–Co pairs at 2.56 Å, none at 2.92 Å, half at 3.79 Å and all at 5.36 Å", "energy_meV_per_magnetic_atom": 2.7}]}, "ground_state": {"method": "r²SCAN", "program": "dft", "energy_above_hull_meV_per_atom": 83}, "notes_on_the_results": {"notes": ["By their coarse meshes of k-points, the list's energies can be several meV off.", "Spins are parallel out to 2.92 Å, and opposed in all of the Co–Co pairs at 3.79 Å and in none at 3.89 Å. The spins form (100) layers 1.6 to 1.8 Å apart, two up and two down.", "This is the lowest state found from 47 collinear starts. The list's distances and energies, per Co, are from rougher runs with fewer k-points, on the structure relaxed from parallel spins. With the full k-points, and relaxed only where that promised a gain, this state lies 9.8 meV per Co below parallel spins. Relaxing this order promised next to no gain, so its structure is the one to which the parallel start relaxed. The list leaves out further states, from +3.5 up."]}}